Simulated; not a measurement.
{"formula": "CsBe2SbCl8", "space_group": "R-3", "property": "refractive index and optical absorption", "method": {"name": "r²SCAN+rVV10 by independent particles, moved to HSE06's gap, without excitons, local fields, phonons or spin–orbit coupling", "program": "dft", "known_error": "In our tests on 54 crystals with direct gaps over 1.2 eV, it missed the refractive index measured below the gap by 3% on average, while Abbe numbers were about a quarter too high, and absorption near the edge was often only half the measured."}, "notes": ["If p, d or f levels of Sb form a band edge, spin–orbit coupling mixes them, which can brighten a weak or forbidden transition, though not one that parity forbids.", "The onsets rest on HSE06's gap, which is too narrow in such halides, and leave out excitons, which lower a real edge and so take back part of that error. In our tests on five, that gap lay from 1.5 eV under the measured edge of absorption to 0.3 above it.", "Coordinates of k are in the reciprocal axes of the conventional cell.", "The remaining notes are on the crystal's structure and ground state.", "The gap of a halide in r²SCAN+rVV10 is typically 25 to 35% too narrow, by our tests.", "With spin–orbit coupling a gap in r²SCAN+rVV10 is usually too narrow, so it needn't be nearer the real one than the gap without."], "caution": "Some of these results are doubtful; see the notes after them.", "structure": {"cell": {"a": 6.169, "c": 27.518}, "sites": [["Cs", "3a", 0, 0, 0], ["Be", "6c", 0, 0, 0.2495], ["Sb", "3b", 0, 0, 0.5], ["Cl", "6c", 0, 0, 0.3198], ["Cl", "18f", 0.0113, 0.3202, 0.7766]], "relaxed_in": "r²SCAN+rVV10", "starting_structure": "a calculated one from the Alexandria database"}, "values": {"refractive_index_at_long_wavelengths": 1.92, "electronic_permittivity": 3.69, "refractive_index_at_589_nm": 1.99, "refractive_index_at_589_nm_by_polarisation": {"across c": 1.98, "along c": 2.0}, "birefringence_at_long_wavelengths": 0.014, "birefringence_at_589_nm": 0.018, "abbe_number": 19, "onset_of_direct_absorption_at_1_per_μm_eV": 4.33, "onset_above_band_gap_eV": 0.09, "onset_of_direct_absorption_at_10_per_μm_eV": 4.33, "direct_absorption_at_589_nm_per_μm": 0, "efficiency_of_an_ideal_solar_cell_0.5_μm_thick_by_direct_absorption_percent": 0.0}, "ground_state": {"method": "r²SCAN+rVV10", "program": "dft", "energy_above_hull_meV_per_atom": 47, "magnetic_order": "none"}, "notes_on_the_results": {"notes": ["Every transition is moved up by 0.63 eV, which makes the least direct gap 4.33 eV, as in HSE06. The band gap in HSE06 is 4.25 eV, and without phonons nothing is absorbed between the two.", "The transition across r²SCAN+rVV10's least direct gap, at a point near k = (0.05, 0.24, 0.41), is weak: its Kane energy 2|p|²/m is 0.96 eV, as a mean over polarisations (1.4 across c and 0.13 along c). The first transition at that point whose mean Kane energy is 1 eV or more lies 0.30 eV higher. But absorption is strong just above that gap, so the transition across the least direct gap doesn't describe the edge.", "Up to 11 eV, the mean ε₂, smoothed by 0.1 eV, has peaks of 6.9 at 4.6 eV and 4.2 at 6.3 eV.", "Spin–orbit coupling, which is left out, narrows the least direct gap by 0.32 eV, and may move the onsets by as much.", "The remaining notes are on the crystal's structure and ground state.", "The crystal's relaxation moved far from the starting structure."]}, "run_times": {"this_property": ["HSE06 single point with band energies (12 atoms, 25 k-points, bands at 4 k-points): 18 s on 16 vCPUs (Intel Xeon).", "r²SCAN+rVV10 single point with independent-particle optics (12 atoms, 64 k-points, 98 bands, k·p interpolation between the k-points): 37 s on 4 vCPUs (Intel Xeon).", "r²SCAN+rVV10 single point with independent-particle optics (12 atoms, 64 k-points, 1 k-point for the optics, 28 empty bands): 36 s on 4 vCPUs (Intel Xeon).", "Together these used 9.7 vCPU-minutes."]}}